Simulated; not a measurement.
{"formula": "Ag8SnSe6", "space_group": "Pmn2_1", "property": "relaxed structure and ground state", "method": {"name": "AM05", "program": "VASP 6.6.1", "in_general": "The crystal is relaxed with density functional theory in VASP, a plane-wave PAW code, using AM05, a GGA functional, with spin. DFT starts from a learned potential's guess (PET-MAD or PET-OMat) where that lies near the starting structure, and from the starting structure too where the guess goes far. A few collinear magnetic orders are tried wherever a moment survives, and the relaxation keeps the starting symmetry unless such an order lowers it. All this is at 0 K, for perfectly ordered crystals, without zero-point energy, spin–orbit coupling, a Hubbard U or long-range dispersion forces. VASP gives the energies, forces and stresses, and our own optimiser moves the atoms and the cell, with the stress corrected for the finite cutoff."}, "values": {"volume_Å3_per_atom": 22.51, "density_g_per_cm3": 7.16, "formation_energy_eV_per_atom": -0.113, "band_gap_eV": 0.0, "magnetic_order": "none"}, "structure": {"cell": {"a": 7.966, "b": 7.733, "c": 10.963}, "sites": [["Ag", "2a", 0, 0.1258, 0], ["Ag", "2a", 0, 0.1973, 0.4248], ["Ag", "4b", 0.2326, 0.6769, 0.0957], ["Ag", "4b", 0.2137, 0.6168, 0.8281], ["Ag", "4b", 0.1893, 0.0284, 0.2216], ["Sn", "2a", 0, 0.748, 0.4776], ["Se", "2a", 0, 0.3114, 0.2046], ["Se", "2a", 0, 0.5044, 0.6338], ["Se", "2a", 0, 0.7925, 0.9632], ["Se", "2a", 0, 1.0099, 0.6166], ["Se", "4b", 0.2373, 0.2564, 0.8494]], "relaxed_in": "AM05", "starting_structure": "a measured one from the Crystallography Open Database", "before_relaxation": {"space_group": "Pmn2_1", "cell": {"a": 7.917, "b": 7.822, "c": 11.045}, "sites": [["Ag", "2a", 0, 0.1106, 0], ["Ag", "2a", 0, 0.2229, 0.4368], ["Ag", "4b", 0.1839, 0.6562, 0.1106], ["Ag", "4b", 0.2044, 0.6023, 0.8099], ["Ag", "4b", 0.2058, 0.0287, 0.2284], ["Sn", "2a", 0, 0.7501, 0.4726], ["Se", "2a", 0, 0.303, 0.1999], ["Se", "2a", 0, 0.497, 0.6628], ["Se", "2a", 0, 0.784, 0.9569], ["Se", "2a", 0, 0.992, 0.6109], ["Se", "4b", 0.2387, 0.2485, 0.8506]]}}, "measured": ["The calculation began from the structure of COD 1509989 (Gulay et al., Journal of Alloys and Compounds, 2002, doi:10.1016/S0925-8388(01)01970-3)."], "notes_on_the_results": {"notes": ["Relaxed Ag₈SnSe₆: space group Pmn2_1, 30 atoms in the primitive cell, 22.51 Å³ per atom, 7.16 g/cm³", "Neighbours: Ag1 has 4 Se (1 at 2.61, 1 at 2.66 and 2 at 2.71 Å) and 2 Ag at 2.96 Å [AgSe₄, with angles of 89, 106, 108 and 132°]. Ag2 has 3 Se (1 at 2.55, 1 at 2.57 and 1 at 3.30 Å, the nearest two 166° apart) and 6 Ag (2 at 2.90, 2 at 2.99 and 2 at 3.00 Å). Ag3 has 4 Se (3 at 2.52 to 2.84 and 1 at 3.23 Å) and 3 Ag (1 at 2.97, 1 at 3.00 and 1 at 3.07 Å) [AgSe₄, with angles of 75 to 153°; 1 more Se at 3.58 Å]. Ag4 has 4 Se at 2.63 to 2.86 Å and 5 Ag at 2.90 to 3.44 Å. Ag5 has 3 Se (1 at 2.66, 1 at 2.67 and 1 at 2.75 Å) and 5 Ag at 2.96 to 3.08 Å. Sn has 4 Se (2 at 2.52, 1 at 2.53 and 1 at 2.55 Å) [SnSe₄ tetrahedron, angles 101 to 112°]. Se1 has 6 Ag (1 at 2.57, 3 at 2.66 and 2 at 2.71 Å). Se2 has 1 Sn at 2.55 Å and 5 Ag (2 at 2.58, 2 at 2.86 and 1 at 3.30 Å). Se3 has 5 Ag (2 at 2.52, 1 at 2.61 and 2 at 2.63 Å). Se4 has 1 Sn at 2.53 Å and 5 Ag (1 at 2.55, 2 at 2.75 and 2 at 3.23 Å). Se5 has 1 Sn at 2.52 Å and 4 Ag at 2.67 to 2.84 Å. The shortest Ag–Sn distance is 3.52 Å.", "DFT ends in this structure both from the starting structure and from a learned potential's guess.", "Formation energy: −0.113 eV per atom, from fcc Ag (space group Fm-3m), grey Sn (space group Fd-3m) and trigonal Se (space group P3_121).", "Magnetism: no moments. No lower state came from starting with parallel spins.", "Band gap (AM05): none, or under 0.05 eV, as the valence and conduction bands touch or nearly do. The density of states at the Fermi level, averaged over about 0.1 eV, is under 0.02 per eV per atom."]}, "run_times": {"this_calculation": ["The learned potential PET-MAD, first guess at the structure, which DFT may not use (30 atoms): 13 s on 4 vCPUs (AMD EPYC).", "VASP, AM05 single point, 5 runs (30 atoms): from 3.3 min (8 k-points, spin-polarised, light settings) to 7.8 min (72 k-points) on 32 vCPUs, summing to 25 min.", "The learned potential PET-OMat, finite-difference Hessian to precondition DFT's relaxation, 2 runs (30 atoms): 9 to 14 s each on 4 vCPUs.", "VASP, AM05 relaxation, 2 runs (30 atoms): 38 min (36 k-points, 6 steps) and 63 min (18 k-points, 18 steps) on 32 vCPUs.", "VASP, AM05 single point with band energies (30 atoms, 72 k-points, bands at 220 k-points): 61 min on 32 vCPUs (Intel Xeon).", "Together these used 100 vCPU-hours."]}}